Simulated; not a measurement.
{"title": "CBr₄(g) → CBr₃* + Br*, at two bonded surface atoms (bare Al and bare N) on AlN(10-10)", "sort": "dissociative adsorption", "process": "epitaxy on AlN from the vapour, or its doping, pretreatment or contamination", "equation": "CBr₄(g) → CBr₃* + Br*", "surface": "AlN(10-10): the unreconstructed m-plane. It is clean. The site is two bonded surface atoms (Al and N), which are bare. In the equation, * marks a group on the surface.", "molecules": ["carbon tetrabromide"], "series": [{"series": "dissociative adsorption, as the reaction changes (crystal: AlN; face: (10-10); cover of the other sites: none; at two bonded surface atoms (bare Al and bare N))", "what_changes": "the reaction", "here": "CBr₄(g) → CBr₃* + Br*"}, {"series": "dissociative adsorption, as the crystal changes (reaction: CBr₄(g) → CBr₃* + Br*; face: (10-10); cover of the other sites: none; site: two bonded surface atoms)", "what_changes": "the crystal", "here": "AlN, at two bonded surface atoms (bare Al and bare N)"}, {"series": "dissociative adsorption, as the face changes (reaction: CBr₄(g) → CBr₃* + Br*; crystal: AlN; cover of the other sites: none)", "what_changes": "the face", "here": "(10-10), at two bonded surface atoms (bare Al and bare N)"}, {"series": "dissociative adsorption, as the site changes (reaction: CBr₄(g) → CBr₃* + Br*; crystal: AlN; face: (10-10); cover of the other sites: none)", "what_changes": "the site", "here": "at two bonded surface atoms (bare Al and bare N)"}], "method": {"slab": "The slab has 6 atomic layers, and was built at the bulk's r²SCAN+rVV10 lattice constants. Its lowest two layers are held, as is the underside's ending of H. The top's reconstruction and cover were chosen, and weren't tested against others. For this record DFT relaxed all but the 48 held atoms of the slab's 112 (Al₄₈N₄₈H₁₆), in a periodic cell of 12.42 by 9.95 Å at 90° (1.23 nm²) that is 25 Å high. Any DFT that went into making the slab beforehand, as for its lattice constants, was done in our DFT code, another plane-wave PAW code.", "dft": "Plane-wave PAW DFT in VASP 6.6.1, with a cutoff of 500 eV, a 2×2 mesh of k-points shifted from Γ by 0.5 and 0.5 of a step, Gaussian smearing of 0.02 eV and a dipole correction. Each gas is one molecule in a box, at the same cutoff. The PAW datasets are VASP's Al, Br_GW, C_GW_new, H_GW and N_GW_new, whose projectors are applied in real space on slabs. Structures were converged on r²SCAN+rVV10's own forces, to 0.03 eV/Å unless a doubt says otherwise, by our optimiser, in which a learned potential only chooses the next point. Each energy is then a single point from a fresh start, with its total moment held at a whole number. Where a closed shell on a slab had orbitals that polarise easily, or a narrow gap, a start with opposed moments was tried too, and a triplet if that won, if the gap was narrow or, in r²SCAN+rVV10, if one atom had filled and empty levels close together. A molecule with a small gap was tried at other total moments. Other methods began from r²SCAN+rVV10's moments, and on a slab kept an open shell's total. The lowest state is given, and that search can miss a lower one. The values in HSE06-D3(BJ), rev-vdW-DF2 and RPBE are such single points on r²SCAN+rVV10's structures, and not those methods' own minima or saddles. RPBE has no dispersion term, so can put a state that dispersion binds, as it does a large adsorbed molecule, far too high. Short launches in RPBE start each run, seed its spins, and print the charges of r²SCAN+rVV10's orbitals, which they then hold still. Their energies and forces, of which VASP can warn, aren't used.", "search": "Paths were searched with the potential PET-MAD (PET-MAD-S 1.6, learned from r²SCAN without spin), with D3(BJ) added. From 2 choices of reacting atoms it relaxed 282 poses with the bonds half made, tried to climb from 2 of them to saddles, and drove the bonds from 78 other starts, and found 5 paths, repeats included. The choices were of these sorts: CBr₃ goes to the Al atom and Br to the N atom; CBr₃ goes to the N atom and Br to the Al atom. One of the lowest paths was then tried in DFT. A path, or another reaction altogether, may exist.", "zero_point_terms": "They are harmonic, from the vibrations of 11 atoms at and around the reacting bonds, with all the others held. Each is for r²SCAN+rVV10's own states, and needn't suit a method whose value is between others. DFT's are from central differences of 0.03 Å, which soften the turning of an X–H, so that a free H₂'s or HF's reads up to about 200i cm⁻¹. "}, "known_errors": ["This sort of step missed our check against measurements. Against 3 measured activation energies of hydrides' and HCl's sticking on Si(001) and Ge(001), with zero-point terms added and the lowest of our mechanisms for each, r²SCAN+rVV10 was off by 0.33 eV on average (98% of their mean size), and too low in each. On the same structures the error was 0.26 eV (77%) in HSE06-D3(BJ), 0.21 eV (62%) in rev-vdW-DF2, 0.19 eV (57%) in RPBE. An apparent activation energy of sticking is only a rough measure of the saddle's energy from the gas. These checks, and any counts of repeated searches, are from calculations in our DFT code, another code. On our DFT code's structures for 81 cases, VASP's barriers and energies differed from that code's by a mean 0.016 eV in r²SCAN+rVV10 (1.4% of their mean size), by 0.009 eV or less in HSE06-D3(BJ) and RPBE (under 1%), and by 0.031 eV in rev-vdW-DF2 (3%). In the 38 quickest of 64 cases that were repeated whole, r²SCAN+rVV10's values differed by a median 0.013 eV (1%). But three of those searches ended with another path or site, and had values up to fourfold, or 1.5 eV, apart.", "In 94 random steps of this kind, a second search with two to four times the tries found a path more than 0.1 eV lower, or one with no barrier, in 6, where barriers averaged 1.0 eV. Six slower ones hadn't ended, and neither search can find a mechanism that wasn't among its routes.", "In our DFT code, a finer k-mesh moved barriers and reaction energies by under 0.01 eV on average (under 1%), and by 0.17 eV at most.", "Energies are electronic ones, extrapolated to no smearing, with no zero-point, thermal or entropy terms and no spin–orbit coupling. They hold for this slab and coverage, and the slab's size wasn't varied for this case."], "reacting_bonds": {"where_the_product's_search_began": "CBr₃ goes to the Al atom and Br to the N atom", "bonds_to_form": ["C113–Al2", "Br114–N6"], "bonds_to_break": ["C113–Br114"]}, "outcome": "No path for this step was found, so the barrier is unknown. One search ended thus: “A fragment took another site first.” The product is the lowest that a separate search with the potential found, relaxed by DFT.", "values": [{"quantity": "barrier", "definition": "No path was found.", "eV": null}, {"quantity": "adsorption energy", "definition": "The energy of the adsorbed complex less that of the reactants apart. It's negative where the gas binds, before it reacts. Only places near the reacting sites were searched.", "eV": {"r²SCAN+rVV10": -1.31, "HSE06-D3(BJ)": -1.42, "rev-vdW-DF2": -1.31, "RPBE": -0.3}, "agreement": "The slab's 3 methods with dispersion agree on the sign, and span 0.11 eV, or 8% of r²SCAN+rVV10's value. RPBE, without dispersion, has the same sign as r²SCAN+rVV10.", "zero_point_term_to_add_eV": {"r²SCAN+rVV10": 0.01}}, {"quantity": "reaction energy"}], "notes": ["HSE06-D3(BJ)'s exact exchange is on VASP's coarser grid (PRECFOCK = Fast). "], "states": {"about": "All of these are r²SCAN+rVV10's, unless a key names another method. An atom's number is its place in the cell, and a bonded neighbour is any atom within about 1.3 times the sum of the covalent radii, which at a saddle can be a mere contact. Energies count from the surface before the step, with any arriving gas far away. A slab's gap and edges are those of the whole thin slab at its k-points, surface states and underside included, so they aren't the material's own. Those points omit Γ, so they can overstate even the slab's gap, and serve only to compare states. Where a molecule has no bound empty level, its LUMO is a state of its box. The dipole is the whole cell's, and is positive where its positive end is on top. Bader's charges are from VASP's smooth valence density, in basins that critic2 found, and in tests lay up to 0.23 e from those of our DFT code (about 6% of Si's, and 10% of H's). ", "in_order": [{"state": "the surface before the step", "is": "a minimum", "bonded_neighbours_Å": {"Al2": "N6 1.76, N22 1.84, N23 1.84", "N6": "Al2 1.76, Al27 1.83, Al26 1.83"}, "bader_charges_e": {"Al2": 2.33, "N6": -2.32}, "gap_eV": {"r²SCAN+rVV10": 3.42, "HSE06-D3(BJ)": 4.17}, "band_edges_from_the_vacuum_eV": {"r²SCAN+rVV10": {"highest_filled": -5.84, "lowest_empty": -2.42}, "HSE06-D3(BJ)": {"highest_filled": -6.33, "lowest_empty": -2.16}}, "dipole_e_Å": 0.96}, {"state": "the arriving gas", "is": "a molecule of CBr₄", "lengths_Å": {"C113–Br114": 1.94}, "bonded_neighbours_Å": {"C113": "Br115 1.94, Br114 1.94, Br116 1.94, Br117 1.94", "Br114": "C113 1.94"}, "bader_charges_e": {"C113": 0.02, "Br114": -0.01}, "homo_lumo_gap_eV": {"r²SCAN+rVV10": 3.76, "HSE06-D3(BJ)": 4.82}}, {"state": "the adsorbed complex", "is": "a minimum off the path, the lowest that was found with the gas whole, which may lie at another site", "energy_eV": -1.31, "lengths_Å": {"C113–Br114": 2.03, "Br114–Al2": 2.68, "Br117–Al1": 2.72}, "bonded_neighbours_Å": {"Al1": "N5 1.78, N22 1.86, N21 1.87, Br117 2.72", "Al2": "N6 1.79, N22 1.84, N23 1.85, Br114 2.68", "C113": "Br115 1.93, Br116 1.93, Br114 2.03, Br117 2.03", "Br114": "C113 2.03, Al2 2.68", "Br117": "C113 2.03, Al1 2.72"}, "bader_charges_e": {"Al1": 2.36, "Al2": 2.36, "C113": -0.06, "Br114": -0.12, "Br117": -0.09, "sum over the atoms from the gas": -0.31}, "gap_eV": {"r²SCAN+rVV10": 2.24, "HSE06-D3(BJ)": 3.1}, "dipole_e_Å": 1.02, "other_bonds_since_the_reactants": "Al1–Br117 and Al2–Br114 formed"}, {"state": "the surface after the step", "is": "a minimum", "energy_eV": -2.04, "lengths_Å": {"C113–Al2": 2.06, "Br114–N6": 1.95, "C113–Br114": 3.79}, "bonded_neighbours_Å": {"Al2": "N23 1.86, N22 1.87, N6 2.02, C113 2.06", "N6": "Al26 1.95, Al27 1.95, Al2 2.02, Br114 1.95", "C113": "Br115 1.92, Br117 1.98, Br116 2.08, Al2 2.06", "Br114": "N6 1.95, Al10 2.70, Al27 2.99, Al26 3.02"}, "bader_charges_e": {"Al2": 2.39, "N6": -1.63, "C113": -0.43, "Br114": -0.06, "sum over the atoms from the gas": -0.88}, "gap_eV": {"r²SCAN+rVV10": 1.81, "HSE06-D3(BJ)": 2.86}, "band_edges_from_the_vacuum_eV": {"r²SCAN+rVV10": {"highest_filled": -5.5, "lowest_empty": -3.68}, "HSE06-D3(BJ)": {"highest_filled": -6.02, "lowest_empty": -3.17}}, "dipole_e_Å": 0.93, "other_bonds_since_the_reactants": "Al3–Br116, Al10–Br114, Al26–Br114 and Al27–Br114 formed"}]}, "structures": {"about": "Positions in Å of the reacting groups and the atoms that hold them, with the vacuum along +z. The slab is periodic in its plane, so two bonded atoms may be printed a cell apart. The minima and saddles are r²SCAN+rVV10's.", "the surface before the step": "Al2 4.66 2.59 13.52; Al3 7.76 2.59 13.52; N6 4.66 4.34 13.72; Al10 4.66 7.56 13.52; N22 3.10 1.85 12.88; N23 6.21 1.85 12.88; Al26 3.10 4.92 12.96; Al27 6.21 4.92 12.96", "the surface after the step": "Al2 4.67 2.32 13.87; Al3 7.72 2.58 13.66; N6 4.67 4.33 13.77; Al10 4.66 7.53 13.57; N22 3.12 1.87 12.92; N23 6.19 1.87 12.90; Al26 3.03 4.93 12.89; Al27 6.29 4.93 12.86; C113 4.83 1.73 15.84; Br114 4.70 5.49 15.34; Br115 4.90 0.00 16.68; Br116 6.68 2.57 16.24; Br117 3.40 2.72 16.77"}, "run_times": ["relaxations with the learned potential PET-MAD and D3(BJ) (112 atoms): 27 s on 8 vCPUs (Intel Xeon).", "search for the step's paths with the learned potential PET-MAD and D3(BJ), 2 runs (117 atoms): 5,958 to 13,290 s each on 16 vCPUs (AMD EPYC).", "r²SCAN+rVV10 relaxation in VASP, with the learned potential PET-MAD choosing the steps, 6 runs (112 to 117 atoms): 503 to 2,263 s each on 32 vCPUs (AMD EPYC, Intel Xeon).", "r²SCAN+rVV10 single point in VASP, after a rough start in RPBE, 6 runs (112 to 117 atoms): 318 to 1,321 s each on 32 vCPUs (AMD EPYC, Intel Xeon).", "r²SCAN+rVV10 relaxation of a molecule in VASP, with the learned potential PET-MAD choosing the steps (5 atoms): 220 s on 8 vCPUs (Intel Xeon).", "r²SCAN+rVV10 single point of a molecule in VASP, after a rough start in RPBE (5 atoms): 391 s on 8 vCPUs (AMD EPYC).", "r²SCAN+rVV10 search for saddles and their ends in VASP, with the learned potential PET-MAD choosing the steps, 2 runs (117 atoms): 12,923 to 13,308 s each on 32 vCPUs (AMD EPYC, Intel Xeon).", "search for the lowest product with the learned potential PET-MAD and D3(BJ) (117 atoms): 399 s on 16 vCPUs (AMD EPYC).", "rev-vdW-DF2 single point of a molecule in VASP, after a rough start in RPBE (5 atoms): 588 s on 8 vCPUs (AMD EPYC).", "RPBE single point of a molecule in VASP, after a rough start in RPBE (5 atoms): 205 s on 8 vCPUs (AMD EPYC).", "HSE06-D3(BJ) single point of a molecule in VASP, after a rough start in RPBE (5 atoms): 40 s on 8 vCPUs (AMD EPYC).", "rev-vdW-DF2 single point in VASP, after a rough start in RPBE, 4 runs (112 to 117 atoms): 312 to 1,641 s each on 16 vCPUs (AMD EPYC, Intel Xeon).", "RPBE single point in VASP, after a rough start in RPBE, 4 runs (112 to 117 atoms): 289 to 728 s each on 16 vCPUs (AMD EPYC, Intel Xeon).", "HSE06-D3(BJ) single point in VASP, after a rough start in RPBE, 4 runs (112 to 117 atoms): 1,467 to 2,115 s each on 32 vCPUs (AMD EPYC, Intel Xeon).", "r²SCAN+rVV10 force constants by finite differences in VASP, 4 runs (112 to 117 atoms): 4,133 to 13,933 s each on 32 vCPUs (AMD EPYC, Intel Xeon).", "r²SCAN+rVV10 force constants by finite differences in VASP (5 atoms): 881 s on 8 vCPUs (AMD EPYC)."]}